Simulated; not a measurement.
{"material": "amorphous SiO₂/largely crystalline HfO₂ with an oxide layer of 50% Rb and 50% Sr, at 10.9×10¹⁴ cations/cm²", "family": "thinner and thicker dipole layers between amorphous silica and largely crystalline hafnia", "design": {"dopant": "Rb", "codopant": "Sr", "share": 50, "cations": 12}, "added_cations_1e14_per_cm2": {"Rb": 5.44, "Sr": 5.44}, "method": "Learned potentials made this structure. NEP89 quenched the two films, and PET-MAD relaxed them, and then, with every mass set to 25 u, melted the middle of the stack at 5000 K, held it at 3200 K for 4.5 ps, cooled it to 1400 K in 9 ps and then to 100 K, and relaxed it. r²SCAN at 500 eV (PAW, Γ point, dipole correction) then relaxed it for up to 12 steps, towards 0.12 eV/Å. Atoms tagged 0 stayed where the potentials put them, and those tagged 2 moved as one body. The undoped stacks' and crystalline oxides' values were calculated beforehand in the DFT code, with the same PAW files. A threshold shift is the vacuum step of a blank, which is the same stack with a layer of HfO₂, less this stack's. The blank's layer has as many cations as this one. What HSE06 adds to the blank is taken from a blank with eight. No cell was tested for whether bonds still join the silica to the hafnia.", "check_against_measurements": "At this dose the method failed its check. With La, Al and Y, mean shifts from the blank were 0.37 V off, where predicting no shift gives 0.29, though the three came out in the measured order. From the stack with no layer, which wasn't the check's zero, they were 0.20 V off. The measured values were interpolated or scaled from other doses, and the other elements and quantities are unchecked at this one. No measured shift was compared for Rb. Measured with Sr alone, in other stacks: the most negative of five caps of unknown dose (Kirsch et al., Applied Physics Letters, 2008), whose shifts were 0.25 to 0.6 V in size (Sivasubramani et al., VLSI Symposium 2007).", "limits": "There is no silicon channel, gate metal or fixed charge, and the layer was put at the interface by hand. The potentials have no explicit long-range electrostatics. PET-MAD's energies favour large dipoles more than r²SCAN's do, so it probably exaggerates differences between layers. The slab's free faces can set its gap. The melt's height is fixed by an assumed volume for each oxide, which the added thickness mostly repeats.", "note": "This is one small glass. Its step scatters from glass to glass by 0.6 to 1.2 V, depending on the layer, so only the mean of many is a prediction. A state's shares are as the DFT code divides it among the atoms, and another division would give other shares.", "zero_of_the_shifts": "The blank only adds HfO₂ to HfO₂, which should shift nothing, yet its vacuum step lies 0.41 ± 0.05 V from that of the stack with no layer, for an unknown cause. So the zero of these shifts is unsure by about that much, and those from the blank were mostly more negative than the measured ones.", "threshold_shift_of_all_cells_V": {"mean": -2.36, "standard_error": 0.113, "cells": 120, "mean_from_the_stack_with_no_layer": -1.944}, "r2SCAN": {"vacuum_step_hafnia_less_silica_eV": 1.552, "slab_gap_eV": 2.723, "highest_filled_state_shares": {"Si": 0.0, "O": 0.95, "Hf": 0.04, "Rb": 0.01, "Sr": 0.01}, "lowest_empty_state_shares": {"Si": 0.24, "O": 0.71, "Hf": 0.0, "Rb": 0.03, "Sr": 0.01}, "threshold_shift_V": -3.056, "largest_force_left_eV_per_angstrom": 0.092, "dopants": {"Rb": {"effective_coordination_number": 4.43, "oxygen_bond_angstrom": 2.835, "share_of_its_oxygens_on_Si": 0.54, "share_of_its_oxygens_on_Hf": 0.5}, "Sr": {"effective_coordination_number": 4.79, "oxygen_bond_angstrom": 2.487, "share_of_its_oxygens_on_Si": 0.5, "share_of_its_oxygens_on_Hf": 0.5}}, "Si_O_Si_bridges": 43, "oxygens_on_one_Si": 10, "O_O_bonds": 0}, "structure_from_the_learned_potentials": {"cell_angstrom": [10.5, 10.5, 31.0], "elements": "Si O Si O O O O O O Si O O Si O O O Si O O O Si O O O Si O O O O O Si O Si Si Si Si Si Si O O O O O Si Si O O O Si O O Si O Si Si O O Si O Si O O O O Si O O O O O Si O O Hf O O O O O O O O Hf Hf O Hf O O Hf O O O O O O O O O Hf Hf Hf Hf Hf Hf Hf O Hf O O O O O Hf Hf Hf Hf O O O Hf O O O Hf O O O Hf O O O O O Hf Hf O O O O Hf O Hf O O Rb Rb Sr Rb O O O O Sr Sr Rb Sr O O O Sr O Rb O Sr Rb", "tags": "001010011000010001111111000001010000111000110110110101100110010001101110211221221112112121212112221212111221111211212211222211222212122112121221111111111111111111111", "positions_angstrom": [[4.132, 8.754, 6.124], [2.688, 8.373, 5.422], [0.414, 8.823, 13.366], [7.721, 10.191, 6.485], [1.385, 8.881, 14.622], [3.812, 10.216, 6.732], [1.936, 1.716, 6.242], [3.781, 3.338, 10.181], [5.642, 7.764, 11.472], [5.612, 3.394, 6.836], [0.353, 2.418, 8.332], [10.269, 0.332, 6.838], [8.254, 7.881, 8.659], [9.307, 2.826, 10.5], [8.756, 3.938, 8.094], [3.432, 5.638, 8.542], [9.342, 2.672, 8.926], [1.638, 1.654, 10.744], [3.258, 6.679, 12.238], [6.243, 3.339, 11.121], [4.002, 7.914, 11.475], [5.613, 5.543, 10.008], [8.26, 0.961, 12.162], [1.536, 6.248, 10.238], [0.407, 1.832, 6.794], [3.043, 1.366, 8.512], [9.001, 9.326, 8.642], [4.945, 4.82, 6.413], [0.233, 7.231, 5.744], [0.762, 7.574, 12.328], [9.237, 6.753, 6.182], [3.487, 7.963, 9.945], [8.638, 3.799, 6.468], [2.546, 6.866, 9.167], [3.883, 5.871, 6.987], [1.753, 7.31, 6.27], [1.65, 6.293, 11.878], [6.771, 3.996, 12.565], [3.659, 9.225, 12.349], [9.83, 2.774, 5.967], [2.514, 5.866, 6.092], [5.71, 3.415, 8.44], [0.08, 2.162, 12.769], [1.21, 1.121, 12.234], [7.04, 8.724, 6.266], [5.887, 3.767, 13.832], [0.596, 10.144, 12.348], [8.46, 1.379, 8.448], [5.29, 3.927, 9.93], [9.371, 8.537, 13.751], [4.424, 7.41, 7.012], [6.555, 6.519, 10.901], [5.634, 8.903, 5.462], [5.977, 9.331, 16.26], [9.088, 2.287, 12.044], [9.16, 6.843, 7.805], [8.917, 5.226, 5.754], [3.087, 1.854, 10.047], [7.787, 7.272, 10.101], [3.354, 1.25, 6.943], [6.888, 8.104, 7.788], [1.101, 5.027, 12.599], [7.098, 3.296, 6.171], [4.581, 2.198, 6.432], [8.854, 0.055, 7.598], [2.633, 1.131, 13.08], [4.054, 0.82, 10.864], [1.863, 7.658, 7.889], [6.911, 0.152, 15.908], [7.092, 5.645, 12.164], [3.947, 0.35, 12.439], [8.114, 7.74, 5.519], [9.159, 1.58, 25.524], [6.466, 8.551, 19.633], [5.425, 4.744, 21.35], [6.35, 1.578, 25.574], [9.16, 5.082, 25.521], [7.828, 8.577, 21.968], [1.42, 3.329, 23.762], [3.915, 8.579, 25.525], [3.251, 6.223, 19.649], [8.373, 5.133, 21.674], [1.62, 5.073, 20.203], [10.454, 10.327, 25.15], [10.257, 9.02, 21.216], [4.131, 3.192, 21.487], [3.91, 1.585, 25.52], [5.743, 4.24, 18.377], [7.787, 1.58, 24.051], [5.14, 1.548, 21.105], [3.951, 6.828, 23.565], [2.587, 8.864, 21.965], [9.166, 8.581, 25.524], [7.818, 3.194, 19.921], [10.056, 5.272, 15.648], [3.907, 5.082, 25.525], [6.349, 5.078, 25.575], [3.945, 3.336, 23.565], [7.139, 5.117, 19.599], [5.204, 6.829, 25.15], [10.164, 4.424, 17.378], [2.539, 5.08, 24.049], [9.15, 3.129, 21.329], [9.256, 7.085, 21.384], [4.398, 6.505, 21.265], [6.67, 3.33, 23.761], [10.457, 6.829, 25.146], [10.245, 1.189, 21.079], [8.148, 7.158, 19.766], [7.886, 1.596, 22.011], [2.624, 1.464, 21.995], [9.196, 3.328, 23.567], [3.809, 4.667, 17.928], [1.243, 10.351, 21.48], [7.787, 5.08, 24.05], [4.144, 10.242, 21.159], [9.199, 10.328, 23.566], [1.1, 5.08, 25.572], [8.459, 5.146, 18.093], [8.666, 10.355, 21.369], [1.1, 1.578, 25.578], [6.356, 8.581, 25.576], [6.673, 10.328, 23.758], [5.199, 3.33, 25.148], [10.406, 2.543, 17.113], [5.723, 6.645, 19.678], [6.675, 6.831, 23.764], [5.207, 10.328, 25.149], [1.423, 10.33, 23.762], [3.95, 10.326, 23.567], [5.146, 8.445, 21.362], [9.2, 6.831, 23.564], [3.166, 3.501, 19.789], [2.542, 8.58, 24.05], [2.536, 1.58, 24.051], [5.045, 10.009, 19.384], [2.779, 5.045, 21.948], [1.426, 6.831, 23.756], [1.515, 4.862, 18.115], [10.45, 3.328, 25.151], [0.406, 6.536, 20.519], [7.792, 8.58, 24.052], [1.106, 8.578, 25.573], [6.511, 8.522, 17.589], [2.139, 3.989, 14.81], [9.303, 7.912, 17.354], [1.745, 1.997, 18.591], [6.554, 0.282, 10.107], [5.264, 0.6, 13.234], [0.221, 3.631, 20.219], [3.566, 2.927, 16.994], [4.429, 9.849, 16.29], [9.528, 5.898, 13.495], [5.003, 1.722, 15.379], [9.6, 0.906, 15.306], [7.258, 9.66, 13.486], [7.794, 10.16, 19.636], [8.355, 3.559, 12.796], [6.063, 8.261, 15.007], [6.328, 1.583, 18.955], [3.819, 5.969, 16.471], [6.603, 5.704, 15.971], [2.402, 10.468, 19.903], [3.586, 7.907, 14.946], [2.89, 8.414, 18.178]]}, "structure_after_r2SCAN": {"cell_angstrom": [10.5, 10.5, 31.0], "elements": "Si O Si O O O O O O Si O O Si O O O Si O O O Si O O O Si O O O O O Si O Si Si Si Si Si Si O O O O O Si Si O O O Si O O Si O Si Si O O Si O Si O O O O Si O O O O O Si O O Hf O O O O O O O O Hf Hf O Hf O O Hf O O O O O O O O O Hf Hf Hf Hf Hf Hf Hf O Hf O O O O O Hf Hf Hf Hf O O O Hf O O O Hf O O O Hf O O O O O Hf Hf O O O O Hf O Hf O O Rb Rb Sr Rb O O O O Sr Sr Rb Sr O O O Sr O Rb O Sr Rb", "tags": "001010011000010001111111000001010000111000110110110101100110010001101110211221221112112121212112221212111221111211212211222211222212122112121221111111111111111111111", "positions_angstrom": [[4.132, 8.754, 6.124], [2.688, 8.373, 5.422], [0.464, 8.904, 13.307], [7.721, 10.191, 6.485], [1.462, 8.995, 14.531], [3.812, 10.216, 6.732], [1.936, 1.716, 6.242], [3.802, 3.362, 10.164], [5.627, 7.775, 11.426], [5.612, 3.394, 6.836], [0.353, 2.418, 8.332], [10.269, 0.332, 6.838], [8.254, 7.881, 8.659], [9.328, 2.863, 10.49], [8.756, 3.938, 8.094], [3.432, 5.638, 8.542], [9.342, 2.672, 8.926], [1.657, 1.729, 10.728], [3.263, 6.696, 12.193], [6.281, 3.359, 11.106], [3.993, 7.943, 11.45], [5.627, 5.556, 9.974], [8.318, 1.027, 12.161], [1.529, 6.242, 10.221], [0.407, 1.832, 6.794], [3.043, 1.366, 8.512], [9.001, 9.326, 8.642], [4.945, 4.82, 6.413], [0.233, 7.231, 5.744], [0.803, 7.656, 12.258], [9.237, 6.753, 6.182], [3.482, 7.98, 9.913], [8.638, 3.799, 6.468], [2.546, 6.866, 9.167], [3.883, 5.871, 6.987], [1.753, 7.31, 6.27], [1.644, 6.33, 11.868], [6.799, 4.026, 12.557], [3.674, 9.261, 12.308], [9.83, 2.774, 5.967], [2.514, 5.866, 6.092], [5.71, 3.415, 8.44], [0.126, 2.229, 12.769], [1.242, 1.183, 12.22], [7.04, 8.724, 6.266], [5.898, 3.812, 13.806], [0.621, 10.213, 12.268], [8.46, 1.379, 8.448], [5.314, 3.941, 9.933], [9.429, 8.609, 13.702], [4.424, 7.41, 7.012], [6.547, 6.535, 10.889], [5.634, 8.903, 5.462], [6.03, 9.467, 16.261], [9.138, 2.354, 12.056], [9.16, 6.843, 7.805], [8.917, 5.226, 5.754], [3.108, 1.881, 10.044], [7.79, 7.274, 10.089], [3.354, 1.25, 6.943], [6.888, 8.104, 7.788], [1.078, 5.092, 12.618], [7.098, 3.296, 6.171], [4.581, 2.198, 6.432], [8.854, 0.055, 7.598], [2.668, 1.173, 13.049], [4.072, 0.84, 10.836], [1.863, 7.658, 7.889], [6.952, 0.285, 15.842], [7.087, 5.667, 12.142], [3.974, 0.382, 12.421], [8.114, 7.74, 5.519], [9.216, 1.914, 25.474], [6.543, 8.861, 19.69], [5.463, 5.051, 21.326], [6.407, 1.912, 25.524], [9.217, 5.416, 25.471], [7.869, 8.913, 21.878], [1.477, 3.663, 23.712], [3.972, 8.912, 25.475], [3.33, 6.497, 19.574], [8.446, 5.462, 21.624], [1.674, 5.411, 20.138], [10.511, 10.661, 25.1], [10.322, 9.337, 21.2], [4.165, 3.498, 21.456], [3.967, 1.919, 25.47], [5.798, 4.549, 18.38], [7.845, 1.913, 24.001], [5.19, 1.872, 21.09], [4.008, 7.162, 23.515], [2.644, 9.186, 21.918], [9.223, 8.914, 25.474], [7.886, 3.526, 19.888], [10.113, 5.461, 15.66], [3.964, 5.416, 25.475], [6.406, 5.412, 25.525], [4.002, 3.67, 23.515], [7.207, 5.45, 19.613], [5.261, 7.163, 25.1], [10.195, 4.666, 17.423], [2.596, 5.414, 23.999], [9.213, 3.452, 21.293], [9.336, 7.418, 21.345], [4.44, 6.811, 21.239], [6.727, 3.663, 23.711], [10.514, 7.163, 25.096], [10.323, 1.526, 20.999], [8.221, 7.45, 19.734], [7.956, 1.918, 21.951], [2.675, 1.803, 21.936], [9.253, 3.662, 23.517], [3.876, 4.869, 17.908], [1.299, 10.669, 21.459], [7.844, 5.413, 24.0], [4.197, 10.558, 21.141], [9.256, 10.662, 23.516], [1.158, 5.414, 25.522], [8.485, 5.446, 18.056], [8.742, 10.69, 21.312], [1.157, 1.912, 25.528], [6.414, 8.914, 25.526], [6.731, 10.662, 23.708], [5.257, 3.663, 25.098], [10.42, 2.787, 17.115], [5.792, 6.968, 19.7], [6.732, 7.164, 23.714], [5.264, 10.661, 25.099], [1.48, 10.664, 23.712], [4.007, 10.66, 23.517], [5.188, 8.762, 21.352], [9.257, 7.164, 23.514], [3.194, 3.799, 19.749], [2.6, 8.914, 24.0], [2.593, 1.914, 24.001], [5.13, 10.32, 19.379], [2.81, 5.379, 21.885], [1.483, 7.165, 23.706], [1.574, 5.128, 18.042], [10.507, 3.662, 25.101], [0.456, 6.883, 20.4], [7.849, 8.913, 24.002], [1.164, 8.912, 25.523], [6.566, 8.742, 17.611], [2.112, 4.155, 14.937], [9.364, 8.128, 17.408], [1.721, 2.274, 18.674], [6.629, 0.315, 10.253], [5.304, 0.644, 13.183], [0.242, 3.988, 20.116], [3.654, 3.099, 17.004], [4.475, 9.973, 16.233], [9.533, 6.019, 13.545], [4.987, 1.819, 15.379], [9.679, 0.969, 15.486], [7.343, 9.793, 13.583], [7.887, 10.482, 19.571], [8.389, 3.622, 12.782], [6.127, 8.371, 15.02], [6.385, 1.914, 18.975], [3.884, 6.11, 16.392], [6.668, 5.819, 15.971], [2.448, 10.765, 19.869], [3.655, 7.996, 14.966], [2.947, 8.727, 18.195]]}, "run_times": ["melt and quench of 2 cells with the learned potential PET-MAD, 64 runs (165 atoms): 2,137 to 5,387 s each on 4 vCPUs (AMD EPYC, Intel Xeon).", "r²SCAN relaxation, 121 runs (165 atoms): 129 to 1,321 s each on 16 vCPUs (AMD EPYC, Intel Xeon).", "HSE06 single point, 4 runs (165 atoms): 450 to 978 s each on 16 vCPUs (AMD EPYC, Intel Xeon)."]}